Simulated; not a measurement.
{"formula": "Mn5Si3", "space_group": "P6_3/mcm", "property": "phonon-limited electrical resistivity", "method": {"name": "An attempt at harmonic phonons and their coupling to each spin's electrons by linear response in PBEsol, without spin–orbit coupling", "program": "dft", "known_error": "It leaves out magnons and disorder of the spins, and in our tests it gave 0.24 to 0.79 times the measured resistivities of seven magnets that are ordered at 300 K, and Fe's current a polarisation of 21%, against 77% measured in a film (arXiv:2412.20531)."}, "notes": ["It's in PBEsol since the DFT code's linear response in r²SCAN doesn't take magnets.", "The remaining notes are on the crystal's structure and ground state.", "r²SCAN can give a metal moments that are too large, or that the real one lacks, and can choose the wrong order.", "r²SCAN's large moments on Mn made several metals' volumes over 5% too large in our tests."], "structure": {"cell": {"a": 6.961, "c": 4.822}, "sites": [["Mn", "4d", "1/3", "2/3", 0], ["Mn", "6g", 0.2429, 0, 0.25], ["Si", "6g", 0.5999, 0, 0.25]], "relaxed_in": "r²SCAN", "starting_structure": "a measured one from the Crystallography Open Database"}, "values": {"resistivity_300K_microohm_cm": null}, "measured": ["The measured Néel temperature is 99 K, on a bulk sample (quoted by Kang et al., arXiv:2403.14215, 2024)."], "ground_state": {"method": "r²SCAN", "program": "dft", "energy_above_hull_meV_per_atom": 0, "magnetic_order": "ferromagnetic"}, "notes_on_the_results": {"notes": ["No value is given. PBEsol loses its moments, so the response would be of another state than the ground state's. Either state may be the real one."]}, "run_times": {"this_property": ["PBEsol single point, 3 runs (16 atoms): from 12 s (80 k-points, spin-polarised) to 53 s (704 k-points, spin-polarised) on 4 vCPUs (AMD EPYC), summing to 84 s.", "PBEsol relaxation (16 atoms, 216 k-points, spin-polarised, 11 steps): 22 s on 16 vCPUs (AMD EPYC).", "PBEsol relaxation (16 atoms, 288 k-points, 3 steps): 15 s on 4 vCPUs (AMD EPYC).", "Together these used 12 vCPU-minutes."]}}